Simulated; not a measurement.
{"formula": "V2FeRh", "space_group": "P4/mmm", "property": "magnetic ground state among collinear orders", "method": {"name": "r²SCAN", "program": "dft", "known_error": "On metals of V to Ni other than oxides and halides in our tests, it told rightly whether a magnet has a net moment or is an antiferromagnet in 82 of 96, made strong magnets' net moments 14% too large on average, and gave moments to 13 of 22 that have no magnetic order. Its competing phases and elements may have used any of our builds. Put on one zero, their energies agreed within 0.13 meV per atom in nine of ten, but about one magnetic run in fifty ended in another state."}, "notes": ["The moments are spins alone, and a site's is that within a sphere whose radius is about 0.4 of its atom's shortest bond.", "The polarisation is averaged over about 0.1 eV.", "Moments that are too large can reverse the polarisation's sign, as they do in iron.", "r²SCAN puts the magnetic metals Cr, Fe and Co too low in energy beside many of their compounds, so one that has been made can seem unstable, most of all where that element is among its competing phases.", "In our tests r²SCAN made most magnetic metals' net moments too large, a few by over half. A weak moment can be several times too large, and even a large one may not be real."], "caution": "Some of these results are doubtful; see the notes after them.", "structure": {"cell": {"a": 2.926, "c": 6.171}, "sites": [["V", "2g", 0, 0, 0.2344], ["Fe", "1c", 0.5, 0.5, 0], ["Rh", "1d", 0.5, 0.5, 0.5]], "relaxed_in": "r²SCAN", "starting_structure": "a calculated one from the Alexandria database"}, "values": {"magnetic_order": "ferrimagnetic", "kind_of_order_is_decided_in_this_method": true, "net_moment_μB_per_formula_unit": 0.84, "magnetisation_T": 0.19, "site_moments_μB": {"V": 1.35, "Fe": -2.4}, "spin_polarisation_at_fermi_level_percent": 17, "list_of_orders": [{"order": "the ground state's order (spins opposed in all of the Fe–V pairs at 2.52 Å, none of the Fe–Fe pairs at 2.92 Å, none of the V–V pairs at 3.28 Å and none of the Fe–Fe pairs at 6.18 Å)", "energy_meV_per_magnetic_atom": 0}, {"order": "spins opposed in all of the Fe–V pairs at 2.52 Å, none of the Fe–Fe pairs at 2.92 Å, all of the V–V pairs at 3.28 Å and all of the Fe–Fe pairs at 6.18 Å", "energy_meV_per_magnetic_atom": 32}, {"order": "spins opposed in half of the Fe–V pairs at 2.52 Å, half of the Fe–Fe pairs at 2.92 Å, all of the V–V pairs at 3.28 Å and none of the Fe–Fe pairs at 6.18 Å (0.8 μB on V)", "energy_meV_per_magnetic_atom": 53}]}, "ground_state": {"method": "r²SCAN", "program": "dft", "energy_above_hull_meV_per_atom": 121}, "notes_on_the_results": {"notes": ["By their coarse meshes of k-points, the list's energies can be several meV off.", "Spins are opposed in all of the Fe–V pairs at 2.52 Å and in none of the V–V pairs at 2.89 Å.", "This is the lowest state found from 24 collinear starts. The list's distances and energies, per V or Fe atom, are from rougher runs with fewer k-points, on the structure relaxed from parallel spins. Some spins of a parallel start turned over by themselves, so there is no relaxed parallel state to compare with. The list leaves out further states, from +56 up."]}}